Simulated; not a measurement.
{"formula": "CeAcVN4", "space_group": "Cmcm", "property": "orbital make-up of the electronic states", "method": {"name": "r²SCAN, with Löwdin's projections of the states", "program": "our DFT code", "known_error": "In our tests on 61 crystals, our DFT code and VASP agreed within 0.05 eV on a centre and 1 point on a share nine times in ten, but another choice of orbitals often changes a share by 10 to 60% of itself, and typically moves a centre by 0.1 eV, or by 0.3 for an early metal's d and 0.7 for a metal's p."}, "notes": ["Our DFT code projects the states on free atoms' orbitals, made orthogonal by Löwdin's method, and our own script averages over energy, so counts and shares are approximate.", "A shell's centre is the mean energy of the middle 80% of its filled states, over all its element's atoms, and its marks are the means around their 10% and 90% points. Its count includes its share of the bonds, so a formally empty shell has one too.", "What a shell has below the lowest energy that is counted, as in the 2s bands of N, O and F, is left out, so its count can be short.", "Energies are from the Fermi level, and states are counted down to −12 eV. A shell may have gaps between its marks, so its centre is a mean and needn't be a level. Weight in a distant band can pull a mark far out, and the centre too.", "Densities of states are of both spins, and are converged to about 5%, except beside narrow peaks and in dips. Those at the Fermi level are averaged over about 0.1 eV, so beside a steep edge they take in its tail.", "The rest of the states lies in shells that aren't named, such as most elements' outer s, or in no orbital, as between the atoms. Most metals' empty p shells aren't projected on, so their neighbours' counts and shares take in part of that weight.", "The d shells of Ce and Ac are wide enough to take in part of the neighbours' states, so their weight in the filled states and at the Fermi level can be too high.", "The f shell of Ac is empty in the free atom, so its count is mixed in from other states, and its weight in the filled states and at the Fermi level depends much on the projection.", "These states are calculated without spin–orbit coupling, which would split Ce 4f.", "The remaining notes are on the crystal's structure and ground state.", "r²SCAN leaves the 4f electron of trivalent Ce at the Fermi level, which can make an insulator a metal. A partly filled 4f shell has several states in r²SCAN, and a calculation can end in one that is up to 0.1 eV per atom above the lowest."], "caution": "The crystal's structure or ground state is in some doubt; see the notes after the results.", "structure": {"cell": {"a": 5.416, "b": 13.111, "c": 5.501}, "sites": [["Ce", "4c", 0, 0.1063, 0.25], ["Ac", "4c", 0, 0.3913, 0.25], ["V", "4c", 0, 0.7295, 0.25], ["N", "4c", 0, 0.5948, 0.25], ["N", "4c", 0, 0.9457, 0.25], ["N", "8d", 0.25, 0.25, 0]], "relaxed_in": "r²SCAN", "starting_structure": "a calculated one from the Alexandria database"}, "values": {"filled_shells": {"Ce 5d": {"electrons_per_atom": 1.6, "centre_eV": -2.85, "lower_mark_eV": -6.6, "upper_mark_eV": -1.3}, "Ce 4f": {"electrons_per_atom": 1.0, "centre_eV": -1.24, "lower_mark_eV": -2.9, "upper_mark_eV": -0.4}, "Ac 6d": {"electrons_per_atom": 1.3, "centre_eV": -3.07, "lower_mark_eV": -5.6, "upper_mark_eV": -1.5}, "Ac 5f": {"electrons_per_atom": 0.4, "centre_eV": -2.55, "lower_mark_eV": -5.5, "upper_mark_eV": -0.8}, "V 3d": {"electrons_per_atom": 3.1, "centre_eV": -3.72, "lower_mark_eV": -4.9, "upper_mark_eV": -1.8}, "N 2p": {"electrons_per_atom": 3.9, "centre_eV": -2.65, "lower_mark_eV": -4.6, "upper_mark_eV": -0.8}}, "states_at_the_fermi_level_per_eV_per_atom": 0.066, "mean_states_per_eV_per_atom_in_ranges_from_the_fermi_level": {"−1.5 to 0 eV": 0.51, "−0.3 to 0 eV": 0.17, "0 to 0.3 eV": 0.032, "0 to 1.5 eV": 1.3}, "shares_at_the_fermi_level_percent": {"N 2p": 64, "Ce 4f": 18, "V 3d": 11, "Ac 6d": 2, "Ce 5d": 2, "Ac 5f": 2, "the rest": 2}, "states_at_the_fermi_level_per_eV_per_atom_of_its_element": {"Ce 5d": 0.01, "Ce 4f": 0.08, "Ac 6d": 0.01, "Ac 5f": 0.008, "V 3d": 0.049, "N 2p": 0.074}}, "ground_state": {"method": "r²SCAN", "program": "our DFT code", "energy_above_hull_meV_per_atom": 41, "magnetic_order": "none"}, "notes_on_the_results": {"notes": ["Within 1.5 eV of the Fermi level the density of states, per eV and atom and averaged over about 0.1 eV, is highest (3.37) at +0.85 eV. It stays above half of that from +0.73 to +1.43 eV. Within 1.5 eV of the Fermi level it is lowest (0.032) at +0.15 eV.", "The remaining notes are on the crystal's structure and ground state.", "The ground state's bands, in r²SCAN, touch or overlap only slightly, and that functional can close a real gap."]}, "run_times": {"this_property": ["Our DFT code, r²SCAN single point with density of states (14 atoms, 7×7×7 k-mesh, 2,028-point k-mesh for the density of states): 54 s on 16 vCPUs (Intel Xeon)."]}}